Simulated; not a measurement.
{"material": "amorphous SiO₂/largely crystalline HfO₂ with an oxide layer of 75% Ge and 25% Ce", "family": "dipole layers between amorphous silica and largely crystalline hafnia", "design": {"dopant": "Ge", "codopant": "Ce", "share": 25}, "added_cations_1e14_per_cm2": {"Ce": 1.81, "Ge": 5.44}, "method": "Learned potentials made this structure. NEP89 quenched the two films, and PET-MAD relaxed them, and then, with every mass set to 25 u, melted the middle of the stack at 5000 K, held it at 3200 K for 4.5 ps, cooled it to 1400 K in 9 ps and then to 100 K, and relaxed it. r²SCAN at 500 eV (PAW, Γ point, dipole correction) then relaxed it for up to 12 steps, towards 0.12 eV/Å. Atoms tagged 0 stayed where the potentials put them, and those tagged 2 moved as one body. The undoped stacks' and crystalline oxides' values were calculated beforehand in the DFT code, with the same PAW files. A threshold shift is the vacuum step of a blank, which is the same stack with a layer of HfO₂, less this stack's.", "check_against_measurements": "This method missed its check: for six elements, differences between mean shifts were 0.32 V off, where 0.25 was allowed and predicting no change gives 0.44. That supports a large change's direction, and not its size. The other quantities are unchecked. No measured shift was compared for Ce. No measured shift was compared for Ge.", "limits": "There is no silicon channel, gate metal or fixed charge, and the layer was put at the interface by hand. The potentials have no explicit long-range electrostatics. PET-MAD's energies favour large dipoles more than r²SCAN's do, so it probably exaggerates differences between layers. The slab's free faces can set its gap. The melt's height is fixed by an assumed volume for each oxide, which the added thickness mostly repeats.", "note": "This is one small glass. Its step scatters from glass to glass by 0.6 to 1.2 V, depending on the layer, so only the mean of many is a prediction. A state's shares are as the DFT code divides it among the atoms, and another division would give other shares.", "zero_of_the_shifts": "The blank only adds HfO₂ to HfO₂, which should shift nothing, yet its vacuum step lies 0.26 ± 0.05 V from that of the stack with no layer, for an unknown cause. So the zero of these shifts is unsure by about that much, and those from the blank were mostly more negative than the measured ones.", "threshold_shift_of_all_cells_V": {"mean": -0.281, "standard_error": 0.07, "cells": 121, "mean_from_the_stack_with_no_layer": -0.006}, "r2SCAN": {"vacuum_step_hafnia_less_silica_eV": -1.073, "slab_gap_eV": 1.683, "highest_filled_state_shares": {"O": 0.9, "Si": 0.0, "Hf": 0.02, "Ce": 0.07, "Ge": 0.01}, "lowest_empty_state_shares": {"O": 0.04, "Si": 0.0, "Hf": 0.0, "Ce": 0.96, "Ge": 0.0}, "threshold_shift_V": -0.553, "largest_force_left_eV_per_angstrom": 0.096, "dopants": {"Ce": {"effective_coordination_number": 4.1, "oxygen_bond_angstrom": 2.156, "share_of_its_oxygens_on_Si": 0.22, "share_of_its_oxygens_on_Hf": 0.78}, "Ge": {"effective_coordination_number": 4.51, "oxygen_bond_angstrom": 1.801, "share_of_its_oxygens_on_Si": 0.08, "share_of_its_oxygens_on_Hf": 0.88}}, "Si_O_Si_bridges": 45, "oxygens_on_one_Si": 6, "O_O_bonds": 0}, "structure_from_the_learned_potentials": {"cell_angstrom": [10.5, 10.5, 29.0], "elements": "O O O Si O Si Si Si O O O O O O Si O Si Si O O O O O O Si O Si O O Si Si Si O Si O O O Si Si O O O O O O O O Si O O O Si O Si O O O O O O Si O Si O Si O Si O Si O Si O O O O O O O Hf O O O O O O Hf Hf Hf O Hf O Hf O O Hf O O O O O O O O O O Hf O O Hf O O O O Hf O Hf Hf O O O O Hf O Hf O O Hf O O O Hf Hf O O Hf Hf Hf Hf O Hf Hf O O Hf O O O Ce Ge O Ge O Ge O O O Ce O O Ge O O O O Ge O Ge O", "tags": "101000111111111001111000110001010101111100111011101011100000001001110000112112112122122211111222121211211222112211112222212112211111212222212221111111111111111111111111", "positions_angstrom": [[6.041, 7.655, 11.22], [4.009, 0.845, 5.65], [1.957, 10.069, 12.559], [4.506, 9.771, 5.765], [3.148, 3.468, 6.118], [2.521, 4.906, 6.714], [3.523, 4.968, 9.659], [9.07, 2.984, 9.168], [3.824, 8.77, 11.48], [10.19, 6.283, 10.981], [9.194, 2.731, 12.388], [1.704, 7.41, 12.318], [2.352, 5.76, 10.427], [8.344, 7.526, 12.46], [5.407, 1.333, 11.969], [4.399, 2.02, 8.01], [7.486, 9.611, 5.956], [3.973, 1.991, 9.591], [2.101, 2.877, 14.976], [1.233, 1.876, 12.082], [5.892, 10.302, 12.149], [7.993, 0.663, 5.815], [10.472, 0.589, 6.2], [8.596, 8.468, 5.542], [5.374, 9.108, 11.19], [7.699, 6.226, 10.093], [9.773, 7.464, 6.098], [3.448, 8.718, 5.054], [9.188, 4.302, 8.228], [2.495, 0.941, 11.838], [3.411, 1.947, 6.713], [8.787, 7.117, 10.947], [0.634, 7.739, 5.209], [0.16, 3.027, 11.723], [2.069, 1.305, 7.371], [2.92, 0.888, 10.244], [3.224, 8.449, 14.167], [7.505, 7.681, 13.852], [1.224, 6.811, 10.873], [7.817, 3.043, 10.212], [2.666, 6.396, 6.006], [0.243, 10.16, 8.595], [9.138, 8.464, 10.05], [3.303, 3.409, 10.001], [0.809, 4.329, 12.408], [9.349, 5.873, 6.025], [5.649, 9.749, 9.719], [2.718, 8.632, 12.637], [1.201, 8.013, 9.779], [8.902, 1.745, 8.094], [5.338, 1.822, 10.432], [9.834, 4.478, 6.739], [5.031, 5.39, 10.13], [7.739, 3.208, 11.84], [10.412, 2.969, 10.102], [1.863, 9.152, 6.894], [10.144, 7.732, 7.675], [6.03, 9.548, 5.184], [9.42, 3.087, 5.934], [0.948, 4.583, 6.888], [9.185, 1.55, 6.493], [3.348, 5.159, 8.071], [6.116, 6.584, 10.012], [7.209, 9.273, 7.519], [2.166, 7.961, 5.78], [6.552, 2.285, 12.626], [10.4, 8.621, 9.015], [7.254, 4.629, 12.382], [1.078, 0.036, 7.255], [4.611, 9.432, 7.363], [5.838, 8.989, 8.317], [5.655, 7.423, 8.706], [6.011, 0.845, 20.251], [8.628, 7.771, 20.139], [1.837, 4.343, 23.894], [4.805, 2.84, 15.565], [7.189, 7.6, 17.242], [4.276, 0.834, 23.944], [3.025, 2.172, 16.564], [5.919, 4.366, 20.318], [1.872, 2.596, 21.937], [3.981, 4.81, 13.324], [1.836, 0.843, 23.89], [7.089, 7.837, 23.894], [9.363, 2.841, 18.487], [5.714, 4.337, 22.42], [0.466, 4.34, 22.418], [8.382, 6.086, 23.518], [0.712, 4.282, 20.229], [10.156, 0.899, 18.369], [3.407, 0.935, 19.867], [5.22, 7.719, 17.946], [8.764, 5.668, 18.329], [4.279, 4.336, 23.944], [5.714, 0.835, 22.421], [9.527, 0.839, 23.946], [5.333, 9.183, 16.203], [1.874, 9.588, 21.936], [8.642, 0.837, 19.972], [9.53, 4.338, 23.944], [1.806, 5.671, 15.339], [6.014, 7.724, 20.106], [9.845, 2.591, 22.128], [6.27, 9.666, 18.383], [5.91, 8.097, 13.66], [8.38, 9.586, 23.52], [9.85, 9.591, 22.13], [4.597, 2.586, 22.131], [2.076, 9.708, 19.785], [3.875, 9.209, 18.868], [7.124, 6.088, 21.935], [9.848, 6.088, 22.125], [7.15, 1.038, 16.065], [2.336, 2.638, 19.795], [3.261, 4.436, 20.355], [7.434, 6.19, 19.882], [8.379, 2.588, 23.521], [4.599, 9.585, 22.128], [7.125, 9.582, 21.937], [7.089, 4.34, 23.891], [1.838, 7.837, 23.888], [7.444, 9.644, 16.511], [1.875, 6.085, 21.932], [7.717, 5.734, 16.563], [1.282, 7.841, 20.189], [4.599, 6.086, 22.128], [0.463, 0.841, 22.421], [0.818, 5.406, 18.115], [1.087, 9.956, 18.143], [1.497, 2.225, 18.024], [7.712, 9.476, 19.839], [1.991, 6.016, 19.792], [9.53, 7.836, 23.94], [6.582, 2.841, 18.258], [0.466, 7.837, 22.416], [5.717, 7.835, 22.421], [3.13, 6.085, 23.516], [3.129, 2.587, 23.519], [4.279, 7.835, 23.945], [7.585, 2.564, 19.885], [3.13, 9.584, 23.518], [7.122, 2.586, 21.938], [7.086, 0.836, 23.891], [2.126, 4.445, 13.897], [7.268, 6.249, 14.616], [4.753, 1.19, 17.454], [8.549, 4.361, 20.349], [5.849, 4.397, 14.063], [4.875, 0.275, 18.948], [7.018, 3.932, 15.922], [4.751, 8.073, 14.986], [4.658, 6.733, 16.088], [9.848, 4.438, 19.022], [6.029, 5.676, 18.22], [2.67, 0.32, 15.96], [8.204, 8.764, 14.838], [0.968, 9.774, 15.783], [8.782, 9.806, 18.033], [0.839, 0.91, 20.257], [4.646, 4.728, 19.078], [9.563, 5.618, 15.855], [3.729, 3.48, 18.198], [3.886, 1.457, 12.583], [3.712, 6.37, 18.82], [6.149, 2.332, 16.644], [0.785, 7.842, 16.581], [0.582, 6.145, 16.457], [10.156, 0.704, 16.319]]}, "structure_after_r2SCAN": {"cell_angstrom": [10.5, 10.5, 29.0], "elements": "O O O Si O Si Si Si O O O O O O Si O Si Si O O O O O O Si O Si O O Si Si Si O Si O O O Si Si O O O O O O O O Si O O O Si O Si O O O O O O Si O Si O Si O Si O Si O Si O O O O O O O Hf O O O O O O Hf Hf Hf O Hf O Hf O O Hf O O O O O O O O O O Hf O O Hf O O O O Hf O Hf Hf O O O O Hf O Hf O O Hf O O O Hf Hf O O Hf Hf Hf Hf O Hf Hf O O Hf O O O Ce Ge O Ge O Ge O O O Ce O O Ge O O O O Ge O Ge O", "tags": "101000111111111001111000110001010101111100111011101011100000001001110000112112112122122211111222121211211222112211112222212112211111212222212221111111111111111111111111", "positions_angstrom": [[6.194, 7.685, 11.158], [4.009, 0.845, 5.65], [2.136, 10.051, 12.61], [4.506, 9.771, 5.765], [3.148, 3.468, 6.118], [2.521, 4.906, 6.714], [3.602, 4.972, 9.65], [9.096, 2.982, 9.174], [3.92, 8.684, 11.413], [10.306, 6.25, 10.873], [9.254, 2.818, 12.401], [1.775, 7.434, 12.306], [2.486, 5.811, 10.444], [8.548, 7.5, 12.359], [5.461, 1.364, 11.981], [4.399, 2.02, 8.01], [7.486, 9.611, 5.956], [4.016, 1.996, 9.603], [2.442, 3.121, 14.955], [1.224, 1.792, 12.077], [5.888, 10.304, 12.164], [7.993, 0.663, 5.815], [10.472, 0.589, 6.2], [8.596, 8.468, 5.542], [5.46, 9.11, 11.163], [7.779, 6.198, 10.016], [9.773, 7.464, 6.098], [3.448, 8.718, 5.054], [9.188, 4.302, 8.228], [2.56, 0.954, 11.857], [3.411, 1.947, 6.713], [8.893, 7.072, 10.848], [0.634, 7.739, 5.209], [0.224, 3.019, 11.718], [2.069, 1.305, 7.371], [2.972, 0.888, 10.259], [3.483, 8.407, 14.113], [7.789, 7.694, 13.767], [1.323, 6.834, 10.839], [7.858, 3.054, 10.228], [2.666, 6.396, 6.006], [0.243, 10.16, 8.595], [9.195, 8.453, 10.012], [3.358, 3.421, 10.011], [0.959, 4.295, 12.36], [9.349, 5.873, 6.025], [5.698, 9.778, 9.703], [2.87, 8.597, 12.616], [1.278, 8.036, 9.744], [8.902, 1.745, 8.094], [5.389, 1.825, 10.43], [9.834, 4.478, 6.739], [5.124, 5.372, 10.087], [7.78, 3.236, 11.856], [10.449, 2.953, 10.096], [1.863, 9.152, 6.894], [10.144, 7.732, 7.675], [6.03, 9.548, 5.184], [9.42, 3.087, 5.934], [0.948, 4.583, 6.888], [9.185, 1.55, 6.493], [3.348, 5.159, 8.071], [6.197, 6.578, 9.979], [7.209, 9.273, 7.519], [2.166, 7.961, 5.78], [6.632, 2.281, 12.617], [10.452, 8.619, 8.999], [7.258, 4.664, 12.361], [1.078, 0.036, 7.255], [4.611, 9.432, 7.363], [5.838, 8.989, 8.317], [5.655, 7.423, 8.706], [6.547, 0.852, 20.093], [9.133, 7.885, 19.985], [2.4, 4.397, 23.751], [5.184, 2.877, 15.424], [7.647, 7.619, 17.1], [4.839, 0.888, 23.801], [3.428, 2.213, 16.404], [6.464, 4.368, 20.174], [2.436, 2.65, 21.794], [4.147, 4.94, 13.197], [2.399, 0.897, 23.747], [7.652, 7.891, 23.752], [9.885, 2.925, 18.351], [6.277, 4.391, 22.278], [1.029, 4.393, 22.275], [8.945, 6.14, 23.375], [1.258, 4.337, 20.077], [10.661, 0.972, 18.224], [3.925, 0.978, 19.755], [5.709, 7.731, 17.843], [9.291, 5.771, 18.198], [4.842, 4.39, 23.802], [6.277, 0.889, 22.278], [10.09, 0.892, 23.803], [5.665, 9.117, 16.104], [2.438, 9.641, 21.793], [9.172, 0.916, 19.841], [10.093, 4.392, 23.801], [2.153, 5.972, 15.18], [6.524, 7.772, 19.958], [10.408, 2.644, 21.985], [6.728, 9.694, 18.222], [6.169, 7.967, 13.566], [8.943, 9.639, 23.377], [10.413, 9.645, 21.988], [5.16, 2.639, 21.988], [2.564, 9.759, 19.63], [4.356, 9.242, 18.748], [7.687, 6.142, 21.792], [10.411, 6.142, 21.982], [7.513, 1.053, 15.872], [2.869, 2.691, 19.668], [3.809, 4.487, 20.247], [7.985, 6.285, 19.748], [8.942, 2.642, 23.378], [5.162, 9.638, 21.985], [7.688, 9.636, 21.794], [7.652, 4.394, 23.748], [2.401, 7.89, 23.745], [7.849, 9.684, 16.373], [2.438, 6.138, 21.789], [8.192, 5.702, 16.455], [1.812, 7.884, 20.049], [5.162, 6.139, 21.985], [1.026, 0.895, 22.278], [1.319, 5.513, 17.972], [1.563, 9.974, 17.977], [1.994, 2.256, 17.915], [8.203, 9.586, 19.674], [2.524, 6.065, 19.657], [10.093, 7.89, 23.798], [7.101, 2.815, 18.099], [1.029, 7.891, 22.273], [6.28, 7.889, 22.278], [3.693, 6.139, 23.374], [3.692, 2.641, 23.376], [4.842, 7.889, 23.802], [8.115, 2.65, 19.731], [3.693, 9.638, 23.376], [7.685, 2.64, 21.795], [7.649, 0.89, 23.748], [2.308, 4.615, 13.804], [7.73, 6.287, 14.575], [5.185, 1.226, 17.31], [9.098, 4.45, 20.21], [5.968, 4.652, 14.13], [5.357, 0.319, 18.806], [7.343, 3.984, 15.813], [5.039, 8.026, 14.898], [5.096, 6.599, 15.899], [10.383, 4.523, 18.876], [6.54, 5.7, 18.105], [3.064, 0.413, 15.72], [8.467, 8.861, 14.64], [1.345, 9.818, 15.629], [9.219, 9.93, 17.847], [1.368, 0.957, 20.116], [5.167, 4.747, 18.961], [10.027, 5.318, 15.771], [4.22, 3.522, 18.075], [3.936, 1.523, 12.579], [4.237, 6.409, 18.688], [6.561, 2.363, 16.488], [0.652, 7.922, 16.371], [0.887, 6.223, 16.329], [10.655, 0.836, 16.188]]}, "run_times": ["melt and quench of 2 cells with the learned potential PET-MAD, 64 runs (168 atoms): 2,099 to 6,248 s each on 4 vCPUs (AMD EPYC, Intel Xeon).", "r²SCAN relaxation, 127 runs (168 atoms): 336 to 10,335 s each on 16 vCPUs (AMD EPYC, Intel Xeon).", "HSE06 single point, 4 runs (168 atoms): 605 to 1,280 s each on 16 vCPUs (AMD EPYC, Intel Xeon)."]}